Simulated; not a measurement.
{"formula": "K2USnSe4", "space_group": "P2/m", "property": "magnetic ground state among collinear orders", "method": {"name": "r²SCAN+rVV10", "program": "dft", "known_error": "On compounds of Ce, Yb and the actinides in our tests, it told rightly whether a magnet has a net moment or is an antiferromagnet in 29 of 41, and gave moments to 30 of 43 that have no magnetic order. Its competing phases and elements may have used any of our builds. Put on one zero, their energies agreed within 0.13 meV per atom in nine of ten, but about one magnetic run in fifty ended in another state."}, "notes": ["The moments are spins alone, and a site's is that within a sphere whose radius is about 0.4 of its atom's shortest bond.", "A label such as Se1 counts that element's sites, in the structure's order.", "The values with spin–orbit coupling rest on a further run, with no atom moved and the spins started along c. All the others leave it out. A small change in an actinide's spin doesn't show that the coupling matters little.", "A partly filled 5f shell has several states in r²SCAN, and a calculation can end in one that is up to 0.1 eV per atom above the lowest, with another gap and another ranking of the magnetic orders.", "The moments on uranium are the spins alone, without the orbital moment, which opposes the spin and is usually as large or larger. The real moments on uranium, and their order, may be quite different, or they may vanish.", "r²SCAN puts the filled 5f levels of uranium too high and the empty ones too low, so the real gap may be much wider than r²SCAN's.", "With spin–orbit coupling a gap in r²SCAN+rVV10 is usually too narrow, so it needn't be nearer the real one than the gap without."], "caution": "Some of these results are doubtful; see the notes after them.", "structure": {"cell": {"a": 7.511, "b": 4.288, "c": 7.8, "beta": 107.84}, "sites": [["K", "1a", 0, 0, 0], ["K", "1e", 0.5, 0.5, 0], ["U", "1f", 0, 0.5, 0.5], ["Sn", "1g", 0.5, 0, 0.5], ["Se", "2m", 0.2252, 0, 0.7076], ["Se", "2n", 0.2445, 0.5, 0.2916]], "relaxed_in": "r²SCAN+rVV10", "starting_structure": "a calculated one from the Alexandria database"}, "values": {"magnetic_order": "antiferromagnetic", "kind_of_order_is_decided_in_this_method": true, "net_moment_μB_per_formula_unit": 0.0, "site_moments_μB": {"U": [2.02, -2.02], "Se1": [0.04, -0.04], "Se2": [0.05, -0.05]}, "with_spin_orbit": {"sizes_of_spin_moments_μB": {"U": 1.9}}, "without_it_on_the_same_k_points": {"sizes_of_spin_moments_μB": {"U": 2.02}}, "list_of_orders": [{"order": "the ground state's order (spins opposed in none of the U–U pairs at 4.29 Å, all at 7.51 Å and none at 7.80 Å)", "energy_meV_per_magnetic_atom": -1.8}, {"order": "spins opposed in none of the U–U pairs at 4.29 Å, all at 7.51 Å and all at 7.80 Å", "energy_meV_per_magnetic_atom": -1.8}, {"order": "spins opposed in none of the U–U pairs at 4.29 Å, none at 7.51 Å and all at 7.80 Å", "energy_meV_per_magnetic_atom": 0.0}, {"order": "parallel spins", "energy_meV_per_magnetic_atom": 0}, {"order": "spins opposed in all of the U–U pairs at 4.29 Å, all at 7.51 Å and none at 7.80 Å", "energy_meV_per_magnetic_atom": 8.1}]}, "ground_state": {"method": "r²SCAN+rVV10", "program": "dft", "energy_above_hull_meV_per_atom": 6}, "notes_on_the_results": {"notes": ["By their coarse meshes of k-points, the list's energies can be several meV off.", "Spins are parallel out to 4.29 Å, and opposed in all of the U–U pairs at 7.51 Å and in none at 7.80 Å. The spins form alternating (100) layers, 7.2 Å apart.", "This is the lowest state found from ten collinear starts. The list's distances and energies, per U, are from rougher runs with fewer k-points, on the structure relaxed from parallel spins. With the full k-points, and relaxed only where that promised a gain, this state lies 1.8 meV per U below parallel spins. Relaxing this order promised next to no gain, so its structure is the one to which the parallel start relaxed. The list leaves out further states, from +3.4 up."]}}